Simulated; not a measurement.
{"formula": "MnFeF4", "space_group": "P2_1/c", "property": "relaxed structure and formation energy", "method": {"name": "r²SCAN+U (U = 1.7 eV on Mn and 2.5 eV on Fe)", "program": "dft", "known_error": "On oxides and halides with a U in our tests, it missed measured formation enthalpies by 0.03 eV per atom and volumes by 1% on average. Its competing phases and elements may have used any of our builds. Put on one zero, their energies agreed within 0.13 meV per atom in nine of ten, but about one magnetic run in fifty ended in another state."}, "notes": ["A learned potential took the relaxation's first steps, and DFT finished it. No distortion of lower symmetry was looked for, except any that an order of spins or orbitals brings, so the crystal may be unstable against one.", "The hull is built from a list of measured and predicted phases of these elements, in the same method. Most of those were relaxed by a learned potential and then loosely by DFT, which in a few left the potential's cell as it was.", "The energies of the metals with a U, and of O₂, F₂ and Cl₂, each have a shift that is fitted to measured formation enthalpies.", "In our tests on fluorides of Cr and Co, the method favoured the metal's higher valence by about 0.2 eV per metal atom, which bears on the energy above the hull.", "A label such as F1 counts that element's sites, in the structure's order.", "The formation energy is relative to Mn's fitted energy, Fe's fitted energy and F₂'s fitted energy.", "Our list of phases has no other structure of this formula, so none was compared.", "In our tests on five chlorides and bromides, the gap in r²SCAN with a U was up to 1.5 eV too narrow. We have tested no fluoride, whose gap may be several eV too narrow.", "r²SCAN+U can choose the wrong magnetic order, or give one to a crystal that really has none."], "caution": "Some of these results are doubtful; see the notes after them.", "structure": {"cell": {"a": 5.828, "b": 4.805, "c": 5.832, "beta": 110.69}, "sites": [["Mn", "2a", 0, 0, 0], ["Fe", "2d", 0.5, 0, 0.5], ["F", "4e", 0.1529, 0.1883, 0.3489], ["F", "4e", 0.3533, 0.7039, 0.6501]], "relaxed_in": "r²SCAN+U (U = 1.7 eV on Mn and 2.5 eV on Fe)", "before_relaxation": {"source": "a guess, made by putting other elements into another crystal's structure, and relaxing or resizing it with learned potentials", "space_group": "P2_1/c", "cell": {"a": 5.795, "b": 4.822, "c": 5.787, "beta": 111.19}, "sites": [["Mn", "2a", 0, 0, 0], ["Fe", "2d", 0.5, 0, 0.5], ["F", "4e", 0.1543, 0.1904, 0.3479], ["F", "4e", 0.354, 0.7064, 0.6491]]}}, "values": {"formation_energy_eV_per_atom": -2.744, "energy_above_hull_meV_per_atom": 2, "band_gap_eV": 2.88, "gap_is_direct": false, "least_direct_gap_eV": 2.94, "density_g_per_cm3": 4.06, "volume_Å3_per_atom": 12.73, "magnetic_order": "antiferromagnetic", "kind_of_order_is_decided_in_this_method": true, "net_moment_μB_per_formula_unit": 0.0, "dimensions_of_bonding": 3, "is_polar": false, "nearest_neighbours_Å": {"Fe–F": 2.01, "Mn–F": 2.09}, "neighbours": {"Mn": "6 F (2 at 2.09, 2 at 2.11 and 2 at 2.17 Å) [MnF₆ octahedron, angles 78 to 102°]", "Fe": "6 F (2 at 2.01, 2 at 2.10 and 2 at 2.15 Å) [FeF₆ octahedron, angles 78 to 102°]", "F1": "2 Mn at 2.09 and 2.11 Å and 1 Fe at 2.10 Å", "F2": "2 Fe at 2.01 and 2.15 Å and 1 Mn at 2.17 Å"}, "shortest_distances_of_other_pairs_Å": {"Mn–Fe": 3.32, "Mn–Mn": 3.78, "Fe–Fe": 3.78}, "lowest_mixture_of_other_formulas": [{"formula": "FeF2", "space_group": "P4_2/mnm", "share_of_atoms": 0.5, "formation_energy_eV_per_atom": -2.537, "structure_is_from": "the Materials Project"}, {"formula": "MnF2", "space_group": "P4_2/mnm", "share_of_atoms": 0.5, "formation_energy_eV_per_atom": -2.953, "structure_is_from": "the Materials Project"}], "energy_above_that_mixture_meV_per_atom": 2}, "notes_on_the_results": {"notes": ["Through its 6 F, Mn shares edges with 2 Fe, and corners with 4 Mn (Mn–F–Mn 128°) and 4 Fe. Through its 6 F, Fe shares edges with 2 Mn, and corners with 4 Mn and 4 Fe (Fe–F–Fe 130°).", "The relaxed crystal is itself among the listed phases, one built by analogy with a form of MgMnF₄.", "Occupations of the d shells' natural orbitals, out of 1 for each spin, with U = 2.5 eV on Fe and 1.7 eV on Mn: Mn, majority 1.00 × 3, 0.99 × 2 and minority 0.07, 0.06, 0.03, 0.02 × 2; Fe, majority 1.00 × 4, 0.99 and minority 0.99, 0.10, 0.06, 0.03 × 2.", "The electrons with a U may settle in several states, and this is the lowest that a search found in this cell.", "The band gap is indirect, from the zone-boundary point k = (0.5, 0.5, 0) to Γ. The least direct gap lies at Γ. Here k is in the reciprocal axes of the conventional cell."]}, "run_times": {"relaxation_and_ground_state": ["The learned potential PET-OMat, first guess at the structure, which DFT may not use (12 atoms): 14 s on 4 vCPUs (AMD EPYC).", "r²SCAN+U single point, 27 runs (spin-polarised): from 11 s (12 atoms, 64 k-points, light settings) to 30 s (24 atoms, 32 k-points, light settings) on 4 vCPUs (AMD EPYC), summing to 8.6 min.", "r²SCAN+U single point, 4 runs (spin-polarised): from 8 s (24 atoms, 32 k-points, light settings) to 24 s (12 atoms, 240 k-points) on 16 vCPUs (AMD EPYC), summing to 62 s.", "r²SCAN+U search for the lowest filling of the orbitals, 2 runs (12 atoms, 3×3×3 k-mesh, spin-polarised, light settings): 18 s to 2.0 min each on 4 vCPUs (AMD EPYC).", "r²SCAN+U relaxation (12 atoms, 60 k-points, spin-polarised, 5 steps): 14 s on 16 vCPUs (AMD EPYC).", "r²SCAN+U single point with band energies, 2 runs (12 atoms, 240 k-points, spin-polarised): 22 s (bands at 37 k-points) and 27 s (bands at 224 k-points) on 16 vCPUs (AMD EPYC).", "Together these used 78 vCPU-minutes."]}}